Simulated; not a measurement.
{"property": "adsorption energy", "adsorbate": "C2H6", "adsorbate_name": "ethane", "adsorbate_formula": "C2H6", "surface": "bare rutile SnO₂(110)", "series": ["Adsorption of C2H6 on bare oxides, changing the oxide", "Adsorption of C2H6 on rutile SnO₂(110), changing how the surface is ended"], "definition": "The energy of the slab with one adsorbate, less those of the relaxed clean slab and the free adsorbate, so that a negative one means binding. It has no zero-point, thermal or spin–orbit term.", "method": "Plane-wave PAW DFT, with a dipole correction and Gaussian smearing of 0.01 eV, extrapolated to none. r²SCAN+rVV10 relaxed the slabs at a cutoff of 570 eV with the Γ point. rev-vdW-DF2, RPBE-D3, HSE06-D3 and ωB97M-V are self-consistent single points on those structures, at 510 eV (570 for ωB97M-V). D3 is the dftd3 library's, with zero damping for RPBE and Becke–Johnson damping for HSE06. The free adsorbate is in a box, at Γ. The DFT code's cutoffs are the middle of a smooth edge, and its single points have its search for lower electronic states. The slab's runs have no spin, and that with the adsorbate was tested for a magnetic state.", "slab": "The slab was cut from the bulk crystal, with 4 trilayers, of which the lowest 2 are held. Its back is bare and relaxed. Its cell has 96 O and 48 Sn, and one adsorbate on one side, which is 0.78 per nm².", "search": "The learned potential PET-MAD with D3 proposed poses from 80 starts and 48 further moves. DFT took a few steps in 10 trials, and went on to relax 3. The search was for the whole molecule, and didn't look for its reactions, whose products may lie much lower. Starts were put in contact, so a barrier may lie between the gas and a structure here.", "known_errors": "Against 25 measured energies of small molecules on bare MgO, TiO₂ and ZnO, r²SCAN+rVV10 passed our check. It missed them by 0.12 eV on average (20% of their mean), always binding too strongly, and changes between like cases by 0.08 eV (23%). The other methods' errors in the energies were 9% in rev-vdW-DF2, 17% in RPBE-D3, 24% in HSE06-D3 and 19% in ωB97M-V. In 76 adsorptions of molecules on silicon and, less often, its oxide and nitride, mostly weak ones, the mean differences from our values corrected to CCSD(T) were 8% (0.05 eV) for r²SCAN+rVV10, 10% for rev-vdW-DF2, 12% for ωB97M-V, 15% for RPBE-D3 and 17% for HSE06-D3. In 70 random cases, two searches that were at least as thorough as this one differed by over 0.05 eV in five (by up to 1.2 eV, or about 50%), and in a sixth only one of them found a minimum with the molecule whole. So a lower structure is missed in a few per cent or more. In 25 cases, 1.3 to 2 times the area moved the energy by 0.02 eV on average (1%), and 0.19 at most. In 27 cases on nine crystalline faces, a slab half as thick again moved it by 0.01 eV on average (1%) and 0.08 at most, but on rutile TiO₂(110) the thickness moved it by up to 0.3 eV (12%).", "notes": ["Binding on this face changes with the number of layers. On the bare slab, split water is bound about 0.1 eV (6%) more weakly than with five or six."], "adsorption_energy_eV": {"r²SCAN+rVV10": -0.57, "rev-vdW-DF2": -0.42, "RPBE-D3": -0.35, "HSE06-D3": -0.56, "ωB97M-V": -0.61}, "agreement": "The 5 functionals agree on the sign. They span 0.26 eV, or 46% of r²SCAN+rVV10's value.", "log10_of_the_desorption_rate_per_s": {"about": "Only an estimate, which takes the binding energy for the barrier. Its prefactor of 1e15 per second is assumed, and could be off by two or three powers of ten. Each 0.1 eV of error in the energy is about another, and r²SCAN+rVV10 mostly binds too strongly, so the true rate is probably higher, and may lie outside the range. A reaction may come first.", "150 °C": {"r²SCAN+rVV10": 8, "range_over_the_functionals": [8, 11]}, "300 °C": {"r²SCAN+rVV10": 10, "range_over_the_functionals": [10, 12]}}, "in_r²SCAN+rVV10": {"geometry": {"about": "A bond here is a distance within 0.4 Å of the sum of two covalent radii, or 0.3 Å with H, and a partial one within about 0.7 Å.", "binding": "Its H is near enough to the surface's Sn for a long or partial bond.", "bonds_to_the_surface": {"adsorbate H (which had bonds to 1 C) to surface Sn (which had bonds to 5 O)": {"ang": [2.37], "bond_index_ICOBI": [0.05]}}, "height_of_its_lowest_C_over_the_outermost_O_ang": 1.4, "its_most_changed_bonds_free_and_adsorbed_ang": {"C–H": [[1.091, 1.106], [1.091, 1.099], [1.091, 1.096], [1.091, 1.092]], "C–C": [[1.522, 1.524]]}, "largest_move_in_the_slab_but_for_H_ang": {"O": 0.08}, "shortest_distance_to_its_periodic_images_ang": 8.8}, "parts_of_the_energy_eV": {"straining_the_slab": 0.04, "straining_the_adsorbate": 0.08, "joining_the_two_in_those_shapes": -0.69}, "rVV10's_term_within_the_whole_eV": -0.25, "bader_charges_e": {"net_on_the_adsorbate's_atoms": 0.06, "at_its_closest_bonds_before_and_after": {"adsorbate H (which had bonds to 1 C)": [-0.02, -0.05], "surface Sn (which had bonds to 5 O)": [2.53, 2.54]}}, "dipole_of_the_free_adsorbate_debye": 0.0, "shift_of_the_vacuum_level_on_adsorption_eV": -0.44, "structure": {"about": "In Å, from the slab's nearest atom, with z along the outward normal.", "cell_ang": [[11.709, 0.0, 0.0], [4.018, 10.997, 0.0], [0.0, 0.0, 34.0]], "adsorbate": ["C 0.37 0.22 2.93", "C 1.52 1.16 3.24", "H -0.26 0.04 3.81", "H 0.71 -0.76 2.59", "H -0.35 0.70 2.23", "H 1.99 0.90 4.19", "H 1.20 2.20 3.29", "H 2.33 1.07 2.50"], "nearest_atoms_of_the_slab": ["Sn 0.00 0.00 0.00", "O 1.91 -2.72 1.53", "O 0.60 1.95 0.17", "O 2.03 -0.11 0.18", "O -1.89 2.71 1.53", "Sn 2.62 1.84 -0.04", "O -2.04 0.10 0.22", "O -0.60 -1.94 0.25", "O 0.70 4.56 1.54", "O 4.53 -0.90 1.53", "O 4.65 1.73 0.25", "Sn -0.61 3.66 0.35", "Sn 3.23 -1.83 0.35", "Sn -3.23 1.83 0.36", "O 3.22 3.77 0.25", "Sn 0.61 -3.67 0.37"]}}, "orbital_levels_from_the_vacuum_eV": {"about": "A thin slab's edges differ from a thick crystal's, and may be those of either face. An empty level within 1.2 eV of the vacuum is left out.", "r²SCAN+rVV10": {"clean_slab_over_the_whole_zone": {"highest_filled": -7.83, "lowest_empty": -6.4}, "free_adsorbate": {"highest_filled": -8.42}, "with_the_adsorbate_on_the_mesh": {"highest_filled": -7.42, "lowest_empty": -5.94, "shares_of_those_on_the_adsorbate": [0.0, 0.01]}}, "HSE06": {"clean_slab_over_the_whole_zone": {"highest_filled": -8.64, "lowest_empty": -6.22}, "free_adsorbate": {"highest_filled": -9.18}, "with_the_adsorbate_on_the_mesh": {"highest_filled": -8.24, "lowest_empty": -5.77, "shares_of_those_on_the_adsorbate": [0.0, 0.01]}}}, "runs_below": "They are those on the slab with its adsorbate, and any that ran out of memory. The references' had like inputs, and are left out with their warnings. The first steps were stopped after six on purpose, which the DFT code can call a failure.", "run_times": ["search for poses with the learned potential PET-MAD-S 1.6.0 and D3 (152 atoms): 1,377 s on 16 vCPUs (AMD EPYC).", "r²SCAN+rVV10 first steps from several poses in the DFT code, 3 runs (152 atoms): 494 to 1,654 s each on 8 vCPUs (AMD EPYC, Intel Xeon).", "r²SCAN+rVV10 relaxation, 3 runs (152 atoms): 86 to 1,609 s each on 8 vCPUs (AMD EPYC, Intel Xeon).", "run in the DFT code that needed more memory, 2 runs: 316 to 746 s each on 8 vCPUs (AMD EPYC, Intel Xeon).", "r²SCAN+rVV10 single point (152 atoms): 375 s on 16 vCPUs (Intel Xeon).", "rev-vdW-DF2 and RPBE single points (152 atoms): 74 s on 8 vCPUs (AMD EPYC).", "HSE06 single point (152 atoms): 573 s on 8 vCPUs (AMD EPYC).", "ωB97M-V single point (152 atoms): 1,231 s on 16 vCPUs (Intel Xeon)."]}